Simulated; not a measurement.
{"formula": "Nb2P4O15", "space_group": "P2_1", "property": "Seebeck coefficient against doping and temperature", "of": {"carriers": "holes"}, "method": {"name": "Boltzmann equation at a constant relaxation time, on HSE06's bands with spin–orbit coupling, as our own script fitted them to its levels and r²SCAN's", "program": "The DFT code and BoltzTraP2 26.3.1", "known_error": "In our only tests with gaps over 1 eV in r²SCAN, on three oxides and TiCoSb, whose gaps reach 2.2 eV, it fell short of all 14 measured coefficients, typically by a third. Our checks add no k-points between the lines that a note describes, so a value can occasionally be off by several times what they show, above all where many bands cross near an edge, as in a supercell."}, "notes": ["Each mass is that of one parabolic band with as many holes and the same conductivity or Seebeck coefficient.", "The values without an axis are for grains of all orientations side by side. In so low a symmetry the axes are the conductivity's principal ones, which are found anew at each doping and temperature.", "While one sign of carrier conducts, the coefficient depends on how the relaxation time changes with energy, and not on its length. The second set of values has scattering in proportion to the density of states, which in doped crystals missed measurements by more, nearly always falling short, and sometimes had the wrong sign.", "Doping only moves the Fermi level in the static crystal's bands, which is crude at 10²¹ per cm³. Phonon drag and polarons are left out, and whether the crystal can be so doped or so heated isn't calculated.", "The remaining notes are on the crystal's structure and ground state.", "In a wide-gap oxide of Ti, V, Nb, Ta, Mo or W, the gap in r²SCAN is typically 0 to 15% below the measured edge of absorption, by our tests."], "caution": "Some of these results are doubtful; see the notes after them.", "values": {"net_doping_per_cm3": [1e+18, 1e+19, 1e+20, 1e+21], "seebeck_coefficient_microvolt_per_K": {"300 K": [757, 559, 360, 155], "600 K": [813, 614, 416, 219], "900 K": [862, 664, 466, 271]}, "seebeck_coefficient_with_scattering_by_density_of_states_microvolt_per_K": {"300 K": [738, 539, 341, 146], "600 K": [819, 621, 423, 230], "900 K": [872, 673, 475, 281]}, "seebeck_coefficient_by_axis_microvolt_per_K": {"best conducting": {"300 K": [749, 550, 351, 146], "600 K": [809, 611, 412, 216], "900 K": [863, 664, 466, 272]}, "second": {"300 K": [757, 559, 360, 155], "600 K": [810, 611, 413, 215], "900 K": [854, 656, 457, 261]}, "third": {"300 K": [780, 581, 382, 176], "600 K": [826, 627, 429, 230], "900 K": [876, 678, 479, 284]}}, "conductivity_over_relaxation_time_1e18_per_ohm_m_s": {"300 K": [0.00076, 0.0076, 0.075, 0.64], "600 K": [0.00044, 0.0044, 0.044, 0.4], "900 K": [0.00035, 0.0035, 0.035, 0.34]}, "conductivity_over_relaxation_time_by_axis_1e18_per_ohm_m_s": {"best conducting": {"300 K": [0.001, 0.01, 0.1, 0.84], "600 K": [0.00056, 0.0056, 0.055, 0.5], "900 K": [0.00045, 0.0045, 0.045, 0.42]}, "second": {"300 K": [0.00085, 0.0085, 0.084, 0.72], "600 K": [0.00049, 0.0049, 0.049, 0.44], "900 K": [0.00039, 0.0039, 0.038, 0.36]}, "third": {"300 K": [0.0004, 0.004, 0.04, 0.37], "600 K": [0.00027, 0.0027, 0.027, 0.25], "900 K": [0.00023, 0.0023, 0.023, 0.22]}}, "fermi_level_below_the_valence_band_top_eV": {"300 K": [-0.19, -0.13, -0.07, -0.01], "600 K": [-0.42, -0.3, -0.18, -0.05], "900 K": [-0.66, -0.48, -0.3, -0.11]}, "conductivity_mass_in_electron_masses": {"300 K": [37, 37, 38, 44], "600 K": [64, 64, 65, 71], "900 K": [79, 79, 80, 84]}, "seebeck_mass_in_electron_masses": {"300 K": [7.7, 7.7, 7.6, 6.4], "600 K": [5.9, 5.9, 5.9, 5.6], "900 K": [5.8, 5.8, 5.8, 5.8]}, "highest_power_factor_over_relaxation_time_1e10_W_per_m_K2_s": {"300 K": 1.7, "600 K": 1.9, "900 K": 2.5}, "doping_at_that_power_factor_per_cm3": {"300 K": 6e+20, "600 K": 1e+21, "900 K": 1e+21}, "seebeck_coefficient_at_that_power_factor_microvolt_per_K": {"300 K": 201, "600 K": 219, "900 K": 271}, "gap_of_these_bands_eV": 5.34}, "structure": {"cell": {"a": 8.435, "b": 6.649, "c": 10.951, "beta": 105.79}, "sites": [["Nb", "2a", 0.1961, 0, 0.4017], ["Nb", "2a", 0.2158, 0.9766, 0.8975], ["P", "2a", 0.1732, 0.6731, 0.1432], ["P", "2a", 0.1901, 0.2971, 0.6577], ["P", "2a", 0.413, 0.6149, 0.6113], ["P", "2a", 0.4163, 0.3512, 0.1456], ["O", "2a", 0.0153, 0.5566, 0.094], ["O", "2a", 0.0355, 0.4152, 0.5983], ["O", "2a", 0.1606, 0.2149, 0.3159], ["O", "2a", 0.1707, 0.809, 0.7769], ["O", "2a", 0.1735, 0.809, 0.2534], ["O", "2a", 0.1993, 0.2271, 0.7909], ["O", "2a", 0.2193, 0.1273, 0.5739], ["O", "2a", 0.2218, 0.7826, 0.0376], ["O", "2a", 0.2815, 0.7108, 0.5113], ["O", "2a", 0.3089, 0.1986, 0.0661], ["O", "2a", 0.319, 0.5193, 0.1975], ["O", "2a", 0.3451, 0.4425, 0.6823], ["O", "2a", 0.4463, 0.0215, 0.4294], ["O", "2a", 0.464, 0.957, 0.9143], ["O", "2a", 0.4818, 0.7692, 0.7213]], "relaxed_in": "r²SCAN", "starting_structure": "a calculated one from the Materials Project"}, "ground_state": {"method": "r²SCAN", "program": "dft", "energy_above_hull_meV_per_atom": 15, "magnetic_order": "none"}, "notes_on_the_results": {"notes": ["The holes are so heavy that they may hop rather than move in bands, which the calculation assumes.", "The bands are r²SCAN's, corrected by a fit to HSE06's own levels at 36 k-points. Near the edges the fit misses a point that is left out of it by about 3 meV, on average.", "The bands have a gap of 5.34 eV, against a gap of 4.11 eV in r²SCAN with spin–orbit coupling.", "Within 0.3 eV of their top, the valence bands have maxima at Γ (one valley), at the zone-boundary point k = (0.5, 0.5, 0) (one valley, 0.02 eV lower), at a point near k = (0.27, 0, −0.17) (one valley, 0.13 eV lower), at the zone-boundary point k = (0.5, 0.5, 0) (one valley, 0.17 eV lower) and further off at other points. Here k is in the reciprocal axes of the conventional cell. Valleys with a barrier of under 15 meV between them count as one. Where two bands cross, the interpolation can make the crossing look like a valley.", "The sums count the calculated bands' states within 1.2 eV of the band edges, with BoltzTraP2's limit on the Fermi function's argument (fd._FD_XMAX) set to 60. For the second set, our script finds the mean squared velocity at each energy in bins of 0.005 meV, on up to eight randomly shifted k-meshes.", "BoltzTraP2 interpolated the bands from 182 k-points that symmetry leaves distinct, and misses further points near the edges by about 2 meV. The crystal's lattice planes lie up to 10.5 Å apart, so each k-point near a band edge was put on a line of 12 across the zone, at right angles to those planes. As a check, the sums were repeated with lines of half as many, and with a Fourier series that is smoother from one line to the next, each time with other random shifts. That changes the given tables of Seebeck coefficients and conductivities by 5% or less, with a coefficient's size taken as at least 86 μV/K and at most 500.", "The highest power factor is sought among the dopings of 10¹⁷ to 10²¹ per cm³ that give the coefficient the carriers' own sign, and leave the Fermi level within 0.5 eV of the gap. At 600 and 900 K it is still rising at one of those limits.", "The remaining notes are on the crystal's structure and ground state.", "The crystal's relaxation began in space group P1 with 42 atoms in the primitive cell, and ended within 0.03 Å of the higher symmetry of space group P2_1."]}, "run_times": {"this_property": ["r²SCAN+SOC single point with band energies, 4 runs (42 atoms, 18 k-points): from 62 s (bands at 7 k-points) to 4.2 min (bands at 37 k-points) on 16 vCPUs (Intel Xeon), summing to 8.5 min.", "Gaussian-process model of a hybrid's correction to the bands, 3 runs: 1 to 2 s each on 4 vCPUs (AMD EPYC), summing to 5 s.", "HSE06+SOC single point with band energies, 5 runs (42 atoms, 8 k-points, bands at 6 k-points, light settings): 8.2 to 10 min each on 32 vCPUs (Intel Xeon), summing to 47 min.", "r²SCAN+SOC single point with band energies, 3 runs (42 atoms, 18 k-points, bands at 48 k-points): 2.4 to 3.3 min each on 16 vCPUs (Intel Xeon), summing to 8.5 min.", "BoltzTraP2, band interpolation and Boltzmann transport, 3 runs (42 atoms, 60 bands): from 37 s to 41 s (both of those: 182 irreducible k-points) on 4 vCPUs (AMD EPYC), summing to 1.9 min.", "BoltzTraP2, band interpolation and search for valleys (42 atoms, 60 bands, 44 irreducible k-points): 3 s on 4 vCPUs (AMD EPYC).", "Together these used 30 vCPU-hours."]}}